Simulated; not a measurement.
{"step": "N2* → 2 N*", "face": "MnP-type RhSi(011)", "about": "Part of a network of reactions for the thermal atomic layer deposition of RhSi on itself. The slab was cut from the crystal at rev-vdW-DF2's lattice (a = 5.570, b = 3.107, c = 6.393 Å), and is 7.0 Å thick, with its lowest 50% of atoms held and Si outermost. In rev-vdW-DF2 it had the lowest surface energy of 38 endings of 9 low-index faces that aren't polar, each in its smallest cell, at chemical potentials midway between those of the film's equilibria with its two neighbouring solids. In rev-vdW-DF2's tests of this slab with Cl, CO and an adatom, a finer k-mesh than the energies' moved an energy of adsorption by up to 0.02 eV (1.2%), and more held layers by 0.05 eV (3.8%), where the percentages are of those energies' mean size. The film is taken to be this form of the crystal, though it may grow in another, or be amorphous.", "method": "Plane-wave PAW DFT in our DFT code. rev-vdW-DF2 made the structures and vibrations, from starts that learned potentials proposed, and r²SCAN+rVV10, optB88-vdW and RPBE are single points on those structures. optB88-vdW is close kin to rev-vdW-DF2, so their agreement shows little, and RPBE has no dispersion, so it binds large fragments too weakly. A star marks what is adsorbed. Each fragment is alone in its cell on a clean face, where a film that grows is crowded and rough. Energies are electronic, with no zero-point energy unless they say so. The slab is Rh48Si48, with its lowest 48 atoms held, in a cell of 1.58 nm² by 25 Å, with a dipole correction. Its k-mesh is 2×2 shifted for structures and 2×2 shifted for energies, which are extrapolated from a Gaussian smearing of 0.2 eV. Each energy had a search for lower electronic states. rev-vdW-DF2's also tested for a magnet, and the other methods have spin only where it found one. Wavenumbers are with the slab held still, so by the reduced mass the stretch of a bond to one of its atoms is too low, by up to about half where that atom is much the lighter. Reactants and products are each at their lowest found, and apart, from runs that aren't among those timed here. Free molecules and solids were relaxed in rev-vdW-DF2 too, in cells and meshes of their own, and each method has one cutoff for them and the slab. Atoms count as bonded within 1.22 times the sum of their covalent radii plus 0.1 Å, and hollows of different stacking aren't told apart.", "search": "The learned potential PET-MAD began 18 scans and 40 guesses with the bonds half made, and refined the lowest, which it also tried at 24 other places. Another learned potential climbed from 32 copies of the lowest tops. DFT tried 2 of the lowest paths, and a lower one may exist. Moves between sites and conformers are taken to be faster than the step. One calculator jumped between all these structures, which is the likely cause of any warning on its trajectory's energy.", "known_errors": ["Against 15 barriers of small molecules on Ru, Rh, Ir and NiAl, derived from measurements (three are those of functionals that match molecular beams, one of them RPBE), the mean absolute error was 0.41 eV (46% of the mean size) in rev-vdW-DF2, 0.50 (55%) in r²SCAN+rVV10, 0.35 (39%) in optB88-vdW and 0.16 (18%) in RPBE. On average rev-vdW-DF2 put the 7 from the gas 0.56 eV (77%) too low, the 5 splittings on the surface 0.29 eV (31%) too low and the 3 recombinations 0.28 eV (22%) too high. In rev-vdW-DF2, 29 differences between them of over 0.2 eV (0.87 on average) were 58% off, and 86% had the right sign. So rev-vdW-DF2 missed our pass mark (0.2 eV and 25%, with differences under 50% off and 85% right in sign). RPBE met it. Trends between faces are barely tested. No measured case had a halogen, a precursor or a large ligand, or was on Mo or a silicide.", "A random 162 steps were searched again on PET-MAD alone, about three times as hard and from another seed. In rev-vdW-DF2 its top was over 0.1 eV lower (about 14% of a typical barrier) in 24, and that much higher in 11. Only 10 of the lower ones were converged saddles that lead to the products, and those were at most 0.5 eV lower.", "As a test of the program alone, VASP made r²SCAN+rVV10 single points on the same structures for 1099 steps of smaller fragments without spin. Its barriers differed from our DFT code's by a mean 0.004 eV (0.6% of their mean size), and by at most 0.03."], "outcome": "The top is a saddle that was converged on DFT's forces, with a negative curvature along its mode. DFT relaxations from its two sides gave the structures before and after it. Those could stop at 0.05 eV/Å, so either may be a shelf and no true minimum.", "top_above_the_reactants_eV": {"rev-vdW-DF2": 3.02, "r²SCAN+rVV10": 3.2, "optB88-vdW": 3.03, "RPBE": 3.56, "range": "0.54 eV, 17% of their mean size (0.18 eV without RPBE)"}, "top_above_the_free_molecule_eV": {"rev-vdW-DF2": 2.91, "r²SCAN+rVV10": 3.07, "optB88-vdW": 2.88, "RPBE": 3.61, "range": "0.73 eV, 23% of their mean size (0.19 eV without RPBE)", "signs": "agree"}, "reaction_energy_eV": {"rev-vdW-DF2": 1.48, "r²SCAN+rVV10": 1.59, "optB88-vdW": 1.47, "RPBE": 1.98, "range": "0.51 eV, 31% of their mean size (0.12 eV without RPBE)", "signs": "agree"}, "rates": {"about": "By transition-state theory, at kT/h over the highest in free energy of the top and the two sides, with no tunnelling, diffusion or count of equivalent paths. Where two fragments meet, a constant is per site, and is to be multiplied by both coverages. The adsorbate's atoms vibrate harmonically on a rigid slab, with imaginary modes and those under 50 cm⁻¹ raised to that, which understates the entropy of what is loosely bound.", "°C": [200, 300, 400], "forward": {"rev-vdW-DF2_zero_point_change_to_the_top_eV": -0.02, "rev-vdW-DF2_prefactor_over_the_top_at_300_°C_per_s": "3.6e+09", "log10_rate_constant_per_s": {"rev-vdW-DF2": [-22.2, -16.8, -12.9], "r²SCAN+rVV10": [-24.2, -18.4, -14.3], "optB88-vdW": [-22.4, -16.9, -13.0], "RPBE": [-28.0, -21.5, -17.0], "range": [5.8, 4.7, 4.1], "range_without_RPBE": [2.0, 1.6, 1.4]}}, "backward": {"rev-vdW-DF2_zero_point_change_to_the_top_eV": -0.02, "rev-vdW-DF2_prefactor_over_the_top_at_300_°C_per_s": "6.8e+12", "log10_rate_constant_per_s": {"rev-vdW-DF2": [-3.3, -0.5, 1.5], "r²SCAN+rVV10": [-4.2, -1.2, 0.9], "optB88-vdW": [-3.7, -0.8, 1.3], "RPBE": [-3.8, -0.8, 1.2], "range": [0.9, 0.7, 0.6], "range_without_RPBE": [0.9, 0.7, 0.6]}}, "from_the_gas": {"about": "Of an ideal gas that is trapped at every collision, and then either leaves or takes this step, on 15 sites a nm².", "collisions_per_site_and_s_at_10_Pa": [15000.0, 14000.0, 13000.0], "log10_chance_per_collision": {"rev-vdW-DF2": [-34.5, -29.0, -25.2], "r²SCAN+rVV10": [-36.2, -30.5, -26.4], "optB88-vdW": [-34.2, -28.8, -25.0], "RPBE": [-41.9, -35.2, -30.4], "range": [7.7, 6.4, 5.4], "range_without_RPBE": [2.0, 1.7, 1.4]}}}, "in_rev-vdW-DF2": {"apart": {"N2*": "no bond to the slab", "N*": "N to 2 Rh and 2 Si"}, "along_the_path": {"before": {"eV_against_the_top_on_the_structures_mesh": -1.35, "parting_N1–N2_Å": 1.37, "bonded": "N to 1 Rh and 1 Si (×2)"}, "top": {"eV_against_the_top_on_the_structures_mesh": 0.0, "parting_N1–N2_Å": 2.1, "bonded": "N to 1 Rh and 1 Si; N to 2 Rh and 1 Si"}, "after": {"eV_against_the_top_on_the_structures_mesh": -1.66, "parting_N1–N2_Å": 2.8, "bonded": "N to 2 Rh and 2 Si (×2)"}}, "at_the_top": {"bonds_to_the_slab_Å": {"N1–Si(s)": [1.74], "N1–Rh(s)": [2.0], "N2–Si(s)": [1.72], "N2–Rh(s)": [2.12, 2.29]}, "bader_charge_e": -2.3, "bader_charges_e": {"N1": -1.08, "N2": -1.22}, "work_function_eV": {"clean": 4.84, "with_it": 5.07}, "d_band_centre_of_the_bonded_atoms_when_clean_eV": -2.06, "largest_move_of_a_slab_atom_Å": 0.44, "wavenumbers_cm-1": "354i 213 361 422 595 639", "structure_Å": "N1 0.00 0.00 1.17; N2 -2.08 -0.16 0.96; Rh(s) -0.51 -1.03 -0.48; Si(s) -0.20 1.46 0.24; Rh(s) -2.44 0.95 -0.81; Si(s) -2.88 -1.54 0.32"}}, "notes": ["No barrier was sought between the gas and its adsorbed state."], "run_times": ["a search for a fragment's poses with the learned potential PET-MAD (98 atoms): 182 s on 16 vCPUs (AMD EPYC).", "a search for a step's saddles with the learned potential PET-MAD (98 atoms): 995 s on 16 vCPUs (Intel Xeon).", "rev-vdW-DF2 search for a saddle and its ends in our DFT code, with the learned potential PET-MAD choosing the steps (98 atoms): 1,209 s on 16 vCPUs (Intel Xeon).", "rev-vdW-DF2 relaxation of a slab in our DFT code (96 atoms): 34 s on 16 vCPUs (AMD EPYC).", "rev-vdW-DF2 single point on a slab in our DFT code, with a search for lower electronic states, 3 runs (96 to 98 atoms): 30 to 762 s each on 16 vCPUs (AMD EPYC).", "r²SCAN+rVV10 single point on a slab in our DFT code, with a search for lower electronic states, 2 runs (96 to 98 atoms): 138 to 157 s each on 16 vCPUs (AMD EPYC).", "optB88-vdW single point on a slab in our DFT code, with a search for lower electronic states, 2 runs (96 to 98 atoms): 26 to 34 s each on 16 vCPUs (AMD EPYC).", "RPBE single point on a slab in our DFT code, with a search for lower electronic states, 2 runs (96 to 98 atoms): 19 to 58 s each on 16 vCPUs (AMD EPYC, Intel Xeon).", "searches for saddles and their ends with a learned potential, and not DFT (98 atoms): 6 s on one shared H100.", "rev-vdW-DF2 force constants of an adsorbate by finite differences in our DFT code (98 atoms): 249 s on 16 vCPUs (AMD EPYC)."]}